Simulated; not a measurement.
{"formula": "Al2MoO6", "space_group": "P4_2/mnm", "property": "point defect", "of": {"defect": "Nb on Mo's site"}, "method": {"name": "DD-RSH-CAM supercell at one k-point, with the atoms held where r²SCAN left them after a search in PBEsol, and corrected for its size", "program": "VASP 6.6.1, with our DFT code for the band gap and the permittivities, and pydefect 0.10.1 for the correction", "known_error": "Four deep acceptors' levels were 0.4 to 1.2 eV deeper than measured."}, "notes": ["Charges from +1 to −1 were calculated, in a supercell of 90 atoms whose images lie 9.7 Å apart. There, at one mean-value k-point, away from Γ, VASP relaxed nine defect structures with PBEsol, and then, with r²SCAN, the best at each charge that the defect held. A relaxation stops, often at its first step in the second functional, once it is predicted to gain under 4 meV more in the first or 8 meV in the second, and that gain is counted. One that runs out of steps may have up to 50 meV left. The size correction (after Kumagai and Oba) uses a static permittivity of 25.", "Where Nb has a partly filled d or f shell, its levels are less sure, since its structures and spins come from semilocal functionals, and a hybrid too can misplace such a shell.", "Only the nearest neighbours are listed, so longer bonds may be left out.", "The remaining notes are on the crystal's structure and ground state.", "The gap in r²SCAN is typically 20 to 30% too narrow, by our tests."], "caution": "Some of these results are doubtful; see the notes after them.", "structure": {"cell": {"a": 4.487, "c": 8.572}, "sites": [["Al", "4e", 0, 0, 0.336], ["Mo", "2a", 0, 0, 0], ["O", "4f", 0.305, 0.305, 0], ["O", "8j", 0.3019, 0.3019, 0.3338]], "relaxed_in": "r²SCAN", "starting_structure": "a calculated one from the Alexandria database"}, "values": {"host_band_gap_eV": 3.05, "stable_charges": [0, -1], "further_charges_may_be_stable": true, "transition_levels": [{"charges": "0/-1", "above_valence_band_eV": 1.15, "below_conduction_band_eV": 1.9}]}, "ground_state": {"method": "r²SCAN", "program": "our DFT code", "energy_above_hull_meV_per_atom": 60, "magnetic_order": "none"}, "notes_on_the_results": {"notes": ["VASP then ran DD-RSH-CAM on three of the defect's structures and on the perfect cell, with the atoms held. Those are the states that were stable in r²SCAN or might become so, with any other spin that lay lowest in PBEsol but that neither of the two could hold, and the hybrid hasn't tested any other charge. The valence-band top is the perfect cell's highest level, moved by r²SCAN's step from its k-point to the true top, and the gap of 3.0 eV is DD-RSH-CAM's by our DFT code. DD-RSH-CAM's share of exact exchange falls from 100% at short range to 19% at long range, which is the inverse of the crystal's electronic permittivity, and is half way between at 0.3 Å. Where a band edge is made of d levels whose shell isn't full, DD-RSH-CAM's gap can be far too wide: by 1 to 3 eV in the monoxides from MnO to NiO (Liu et al., 2020, J. Phys.: Condens. Matter 32, 015502). In our tests it is 0.7 eV too wide in TiO₂, whose shell is empty, and in LiCoO₂, whose cobalt has no moment, it is 6.5 eV where HSE06 gives 4.2.", "As the Fermi level rises through the gap, the defect's charge goes from 0 to −1. (0/−1) lies 1.15 eV above the valence-band top and 1.90 eV below the conduction-band bottom. No positive state was found to be stable in the gap (but no starting structure put a second hole into the first one's distortion).", "Counting from the valence-band top, the study from r²SCAN's energies, in HSE06's gap of 2.2 eV, has (0/−1) at 0.41 eV. That puts (0/−1) 1.79 eV below HSE06's conduction-band bottom. That study's energy at a charge of 0 isn't plain r²SCAN's, whose self-interaction tends to spread a carrier. The trapped hole's energy is taken from its orbital, as calculated in the same structure without that carrier.", "At a charge of −1, it has 6 O at 1.99 Å, where Mo had 6 O at 1.90 to 1.94 Å. At a charge of 0, with one unpaired electron and 72% of the atoms' spin on one O, it has 6 O at 1.89 to 2.20 Å, where Mo had 6 O at 1.90 to 1.94 Å.", "At a charge of 0, DD-RSH-CAM leaves a force of 1.5 eV/Å, net of any in the perfect cell, on an atom, so that state might gain up to some tenths of an eV by relaxing. With self-interaction taken out, the study in r²SCAN traps a hole 0.41 eV from the valence-band top, at a charge of 0. Methods can differ by half an eV or more on such a carrier, even on one structure."]}, "run_times": {"this_property": ["Our DFT code, r²SCAN DFPT permittivity and Born charges with their ground state (18 atoms, 128 k-points, further k-points of its own for the field's response): 22 s on 16 vCPUs (AMD EPYC).", "Our DFT code, RPA@r²SCAN dielectric matrix at one q-point with its ground state (18 atoms, 4 k-points, 720 empty bands, 150 eV screening cutoff): 11 s on 16 vCPUs (AMD EPYC).", "Our DFT code, DD-RSH-CAM single point (18 atoms, 108 k-points): 41 s on 16 vCPUs (AMD EPYC).", "Our DFT code, r²SCAN single point (18 atoms, 75 k-points): 9 s on 4 vCPUs (AMD EPYC).", "Our DFT code, HSE06 single point (18 atoms, 108 k-points): 31 s on 16 vCPUs (AMD EPYC).", "Our DFT code, r²SCAN single point with band energies (18 atoms, 128 k-points, bands at 4 k-points): 13 s on 4 vCPUs (Intel Xeon Platinum 8375C).", "Our DFT code, r²SCAN DFPT Γ-point phonons, permittivity and Born charges with their ground state (18 atoms, 128 k-points, further k-points of its own for the field's response): 5 s on one H100 GPU.", "pydefect, finite-size charge corrections, 14 runs: 2 to 4 s each on 4 vCPUs, summing to 35 s.", "Its runs, timed or not, include those on the perfect crystal, and the semilocal search for the defect's structures."]}}